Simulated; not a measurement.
{"material": "amorphous Ti₆₃Al₂₀La₁₇ oxide", "nominal_atomic_percent": {"Al": 7.1, "La": 6.04, "O": 64.48, "Ti": 22.38}, "how_its_cells_were_made": "The learned potential PET-MAD-S 1.6 cooled 6 melts of about 100 atoms (starting temperature 2800 to 3500 K) at 62 to 78 K/ps, with its pressure corrected to DFT's, to 45% of their starting temperature, and then to 300 K in a few ps. VASP, in r²SCAN+rVV10 without spin, then relaxed each glass's atoms and volume at 0 K. Springs kept the hot anions from pairing. So fast a quench leaves more disorder than a real glass has, and the composition may really crystallise or unmix.", "cell": "Number 1 of 6. One cell's values scatter about the glass's.", "atoms_in_the_cell": {"Al": 8, "La": 6, "O": 67, "Ti": 23}, "structure": {"method": "A learned potential's quench, last relaxed in r²SCAN+rVV10 by our DFT code.", "cubic_cell_side_angstrom": 10.662, "positions_angstrom": {"Al": [[2.96, 8.13, 8.52], [7.35, 6.51, 6.02], [5.35, 6.08, 8.06], [3.56, 0.73, 7.93], [10.35, 7.59, 7.03], [0.32, 7.64, 9.72], [8.08, 6.05, 8.87], [10.56, 10.12, 4.76]], "La": [[2.05, 5.04, 7.8], [7.86, 2.56, 1.14], [7.55, 1.01, 6.65], [4.16, 3.03, 2.7], [4.61, 7.0, 4.11], [2.99, 6.2, 0.69]], "O": [[8.15, 5.28, 7.24], [0.07, 5.83, 6.76], [10.37, 1.39, 2.85], [6.85, 7.29, 8.08], [0.4, 9.09, 6.2], [5.08, 9.14, 2.63], [2.58, 0.2, 6.45], [1.59, 3.21, 3.85], [1.28, 7.56, 8.07], [10.22, 4.19, 1.49], [5.07, 0.67, 7.03], [2.7, 8.02, 2.35], [8.48, 9.6, 10.64], [6.13, 0.7, 1.07], [0.31, 1.12, 5.29], [8.09, 5.25, 4.77], [9.42, 7.38, 8.7], [0.86, 5.92, 10.06], [10.13, 8.8, 3.57], [3.9, 6.66, 8.89], [7.61, 7.16, 0.03], [5.5, 4.51, 4.13], [8.85, 3.32, 3.25], [8.88, 2.82, 5.57], [6.12, 0.18, 4.74], [8.79, 4.74, 9.85], [3.51, 8.19, 6.82], [0.47, 3.38, 6.57], [1.38, 10.32, 1.6], [6.31, 5.27, 9.39], [3.07, 5.21, 2.9], [7.67, 4.9, 1.87], [8.59, 7.02, 2.82], [2.17, 8.09, 10.27], [4.65, 4.19, 7.79], [10.1, 1.14, 7.95], [10.29, 7.82, 0.79], [0.26, 9.48, 9.55], [7.72, 9.52, 2.64], [8.25, 10.05, 8.25], [2.48, 2.17, 7.96], [6.53, 2.24, 3.13], [1.61, 9.79, 4.02], [4.05, 0.77, 3.21], [3.35, 4.14, 10.06], [5.61, 5.94, 6.29], [10.44, 4.7, 4.45], [5.86, 9.41, 9.61], [6.44, 3.06, 5.97], [1.41, 0.93, 10.05], [2.1, 2.49, 1.19], [3.25, 9.92, 8.93], [8.76, 10.2, 5.12], [6.71, 7.75, 4.78], [5.21, 6.39, 1.58], [9.72, 1.35, 0.19], [8.89, 7.56, 5.92], [3.66, 10.21, 0.83], [0.56, 6.16, 2.77], [5.71, 3.73, 0.63], [4.26, 1.64, 9.58], [1.88, 7.22, 4.74], [4.03, 2.42, 5.17], [6.82, 2.36, 9.16], [3.03, 4.94, 5.58], [0.81, 3.4, 9.39], [3.84, 9.38, 4.67]], "Ti": [[7.22, 3.52, 4.33], [9.49, 4.59, 6.16], [2.4, 2.61, 9.95], [8.33, 8.56, 4.36], [3.18, 9.84, 2.82], [6.18, 10.52, 2.87], [4.38, 0.56, 5.28], [9.65, 0.07, 9.46], [4.81, 3.99, 5.87], [5.47, 3.39, 9.42], [10.47, 2.64, 4.23], [1.76, 5.02, 4.16], [10.45, 4.51, 10.41], [2.01, 9.93, 10.51], [5.02, 0.11, 10.46], [0.65, 1.32, 1.3], [9.34, 5.27, 2.92], [1.04, 7.84, 3.23], [8.66, 8.2, 1.31], [6.49, 5.59, 0.71], [2.29, 9.0, 5.81], [7.47, 8.72, 9.24], [0.87, 1.69, 7.0]]}}, "density": {"method": "The volume that VASP's r²SCAN+rVV10 gave after the learned potential's quench.", "known_error": "It was 4% from the measured density (root mean square) in 45 oxide glasses and dense films.", "g_per_cm3": 4.41}, "thermal_conductivity": {"method": "Calculated by the harmonic theory of Allen and Feldman, in r²SCAN+rVV10 without spin, by our plane-wave PAW DFT code. That relaxed the cell's atoms again at its volume, to 0.003 eV/Å, and found its force constants by perturbation theory, at 500 eV and Γ. They were interpolated to 4×4×4 wavevectors, with the long-ranged forces of the Born charges. A mode's diffusivity sums its couplings to the others by the heat flux, and we gave that sum's delta function a Gaussian's standard deviation of 1.2 meV, which is four spacings of the lower half of the modes. The modes have Bose–Einstein statistics, and the structure is frozen at every temperature. Anharmonicity, the long free paths of sound waves, any electrons' heat and a film's interfaces are left out.", "known_error": "It usually reads low, and it failed its check on films. For about 55 bulk oxide glasses at room temperature, it gave a median 0.8 of the measured value, and 0.65 to 1.1 for eight in ten. About a quarter of those were measured as diffusivities, which we multiplied by our own heat capacities. For 19 oxide and nitride films the median was 0.8 too, but that range was 0.5 to 1.6, and it predicted the changes between one laboratory's films no better than assuming none. In–Zn and In–Ga–Zn oxides read 0.45 to 0.75, and no oxide of Hf or Zr could be checked. Other temperatures are nearly unchecked, and the cold values can be much lower still, as Si₃N₄'s was at 100 K.", "at_300_k_w_per_m_k": 1.04, "along_x_y_and_z_at_300_k_w_per_m_k": [1.04, 0.994, 1.08], "by_temperature_w_per_m_k": {"100 K": 0.44, "150 K": 0.661, "200 K": 0.828, "250 K": 0.95, "300 K": 1.04, "400 K": 1.15, "500 K": 1.22, "600 K": 1.25}}, "dielectric_response": {"method": "Perturbation theory in r²SCAN+rVV10 by our DFT code, on a shifted 2×2×2 mesh, with the ions' part from the harmonic modes at Γ. One soft mode can dominate that part in a cell.", "known_error": "These weren't themselves checked against measurements. In 356 oxide cells both constants were a median 2% above those of a method in VASP, whose static constant erred by about 25% against measured oxides. That one was 1.6 to 1.8 times too high for five of nine films with much La or Zr, and only 0.4 to 0.6 of the four highest measured constants, those of Nb₂O₅, SrTa₂O₆, LaLuO₃ and a bismuth borate.", "electronic_dielectric_constant": 4.72, "static_dielectric_constant": 21.7, "mean_born_charges_e": {"Al": 3.2, "La": 4.48, "O": -2.42, "Ti": 4.76}}, "run_times": ["r²SCAN+rVV10 relaxation, perturbation theory with a field and Allen–Feldman sums in our DFT code (104 atoms): 553 s on 16 vCPUs (AMD EPYC)."]}